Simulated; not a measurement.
{"title": "SiH₂Cl₂(g) → SiH₂Cl* + Cl*, at the two atoms of one dimer (bare Si and bare Si) on otherwise H-covered Si(001)-2×1, with one Ga atom in the nearest like top site that isn't bonded to the site", "sort": "dissociative adsorption", "process": "epitaxy on Si from the vapour, or its doping, pretreatment or contamination", "equation": "SiH₂Cl₂(g) → SiH₂Cl* + Cl*", "surface": "H-covered Si(001)-2×1, with one Ga atom in the nearest like top site that isn't bonded to the site: rows of dimers, eight to a cell. Each dangling bond bears H, except on Ga and at the reacting site. The site is the two atoms of one dimer (Si and Si), which are bare. What it costs to uncover a site isn't counted. In the equation, * marks a group on the surface.", "molecules": ["dichlorosilane"], "series": [{"series": "dissociative adsorption, as a guest atom changes (reaction: SiH₂Cl₂(g) → SiH₂Cl* + Cl*; crystal: Si; face: (001)-2×1; cover of the other sites: H; at the two atoms of one dimer (bare Si and bare Si))", "what_changes": "a guest atom", "here": "with one Ga atom in the nearest like top site that isn't bonded to the site"}, {"series": "dissociative adsorption, as the reaction changes (crystal: Si; face: (001)-2×1; cover of the other sites: H; a guest atom: with one Ga atom in the nearest like top site that isn't bonded to the site; at the two atoms of one dimer (bare Si and bare Si))", "what_changes": "the reaction", "here": "SiH₂Cl₂(g) → SiH₂Cl* + Cl*"}], "method": {"slab": "The slab has 7 atomic layers, and was built at the bulk's r²SCAN+rVV10 lattice constants. Its lowest two layers are held, as is the underside's ending of H. The top's reconstruction and cover were chosen, and weren't tested against others. For this record DFT relaxed all but the 64 held atoms of the slab's 157 (GaSi₁₁₁H₄₅), in a periodic cell of 15.37 by 15.37 Å at 90° (2.36 nm²) that is 27.5 Å high.", "dft": "Plane-wave PAW DFT in our DFT code, with a cutoff of 510 eV (around which the plane waves fade out), the single k-point (0.25, 0.25), Gaussian smearing of 0.02 eV and a dipole correction. Each gas is one molecule in a box, at the same cutoff. Structures were converged on r²SCAN+rVV10's own forces, to 0.03 eV/Å unless a doubt says otherwise, by our optimiser, in which a learned potential only chooses the next point. Each energy is then a single point with a search for lower electronic states, magnetic ones included. The values in HSE06-D3(BJ), rev-vdW-DF2 and RPBE are such single points on r²SCAN+rVV10's structures, and not those methods' own minima or saddles. RPBE has no dispersion term, so can put a state that dispersion binds, as it does a large adsorbed molecule, far too high.", "search": "Paths were searched with the potential PET-MAD (PET-MAD-S 1.6, learned from r²SCAN without spin), with D3(BJ) added. From 2 choices of reacting atoms it relaxed 112 poses with the bonds half made, tried to climb from 16 of them to saddles, and drove the bonds from 10 other starts, and found 7 paths, repeats included. 4 of the lowest paths were then tried in DFT. The record gives one that runs downhill from the gas if there is one, and otherwise the lowest, preferring those without side reactions. Each saddle has a negative curvature in DFT, and was followed down on both sides. A lower path, or another reaction altogether, may exist. Any barrier between the gas and the path's start wasn't searched for in DFT.", "clusters": "A value “on a cluster” is the slab's in HSE06-D3(BJ), plus the named method's less HSE06-D3(BJ)'s on H17Cl2GaSi12, which is cut from each structure around the reacting atoms, with H on its 14 cut bonds. A gas is its own cluster. Those runs are our DFT code's, all-electron and scalar-relativistic, with the functionals in x2c-TZVPPall with added diffuse functions, and with no counterpoise correction. Whatever the cluster leaves out, such as most of a molecule's binding by dispersion, stays the hybrid's. As a test of the cut, the change from r²SCAN+rVV10 to HSE06-D3(BJ) in the barrier differs by 0.07 eV between cluster and slab, or 53% of that value.", "zero_point_terms": "They are harmonic, from the vibrations of 11 atoms at and around the reacting bonds, with all the others held. Each is for r²SCAN+rVV10's own states, and needn't suit a method whose value is between others.", "warnings": "The optimiser's points go through the program's interface for dynamics, which can warn of a trajectory's energy whenever the search jumps to an unrelated structure. A real change of electronic state at a given structure shows against its single point, and is then listed as a doubt."}, "known_errors": ["This sort of step missed our check against measurements. Against 3 measured activation energies of hydrides' and HCl's sticking on Si(001) and Ge(001), with zero-point terms added and the lowest of our mechanisms for each, r²SCAN+rVV10 was off by 0.33 eV on average (98% of their mean size), and too low in each. On the same structures the error was 0.26 eV (77%) in HSE06-D3(BJ), 0.21 eV (62%) in rev-vdW-DF2, 0.19 eV (57%) in RPBE. An apparent activation energy of sticking is only a rough measure of the saddle's energy from the gas.", "In 94 random steps of this kind, a second search with two to four times the tries found a path more than 0.1 eV lower, or one with no barrier, in 6, where barriers averaged 1.0 eV. Six slower ones hadn't ended, and neither search can find a mechanism that wasn't among its routes.", "On our structures, mostly of non-metals, VASP's single points repeated 133 of r²SCAN+rVV10's barriers to 0.008 eV on average (1% of their mean size), and 159 reaction energies to 0.012 eV (1%). A finer k-mesh moved such values by under 0.01 eV on average (under 1%), and by 0.17 eV at most.", "Energies are electronic ones, extrapolated to no smearing, with no zero-point, thermal or entropy terms and no spin–orbit coupling. They hold for this slab and coverage, and the slab's size wasn't varied for this case."], "reacting_bonds": {"site_and_mechanism": "SiH₂Cl goes to a surface Si atom and Cl to the other", "bonds_to_form": ["Si158–Si11", "Cl159–Si12"], "bonds_to_break": ["Si158–Cl159"]}, "outcome": "One saddle was found on the path.", "values": [{"quantity": "barrier", "definition": "The energy of the saddle less that of the adsorbed complex. The path itself starts 0.11 eV above the latter, and no barrier between those two was calculated.", "eV": {"r²SCAN+rVV10": 0.13, "HSE06-D3(BJ)": 0.11, "rev-vdW-DF2": 0.12, "RPBE": 0.06, "ωB97M-V on a cluster": 0.15}, "agreement": "The slab's 3 methods with dispersion span 0.02 eV, or 15% of r²SCAN+rVV10's value.", "zero_point_term_to_add_eV": {"r²SCAN+rVV10": -0.01}}, {"quantity": "saddle's energy from the gas", "definition": "The energy of the saddle less that of the reactants apart. It's negative where the saddle lies below the gas's level.", "eV": {"r²SCAN+rVV10": -0.38, "HSE06-D3(BJ)": -0.56, "rev-vdW-DF2": -0.36, "RPBE": 0.2, "ωB97M-V on a cluster": -0.46}, "agreement": "The slab's 3 methods with dispersion agree on the sign, and span 0.20 eV, or 53% of r²SCAN+rVV10's value. RPBE, without dispersion, has the opposite sign to r²SCAN+rVV10.", "zero_point_term_to_add_eV": {"r²SCAN+rVV10": 0.0}}, {"quantity": "reverse barrier", "definition": "The energy of the saddle less that of the path's end.", "eV": {"r²SCAN+rVV10": 2.06, "HSE06-D3(BJ)": 2.06, "rev-vdW-DF2": 1.91, "RPBE": 1.9, "ωB97M-V on a cluster": 2.05}, "agreement": "The slab's 3 methods with dispersion span 0.15 eV, or 7% of r²SCAN+rVV10's value.", "zero_point_term_to_add_eV": {"r²SCAN+rVV10": -0.02}}, {"quantity": "largest rise", "definition": "Each method's own largest rise from one state to a later one, between the reactants and the products, among the states that it calculated. In r²SCAN+rVV10 it's from the adsorbed complex to the saddle.", "eV": {"r²SCAN+rVV10": 0.13, "HSE06-D3(BJ)": 0.11, "rev-vdW-DF2": 0.12, "RPBE": 0.2, "ωB97M-V on a cluster": 0.15}, "agreement": "The slab's 3 methods with dispersion span 0.02 eV, or 15% of r²SCAN+rVV10's value.", "zero_point_term_to_add_eV": {"r²SCAN+rVV10": -0.01}}, {"quantity": "adsorption energy", "definition": "The energy of the adsorbed complex less that of the reactants apart. It's negative where the gas binds, before it reacts. Only places near the reacting sites were searched.", "eV": {"r²SCAN+rVV10": -0.5, "HSE06-D3(BJ)": -0.66, "rev-vdW-DF2": -0.48, "RPBE": 0.14, "ωB97M-V on a cluster": -0.61}, "agreement": "The slab's 3 methods with dispersion agree on the sign, and span 0.18 eV, or 36% of r²SCAN+rVV10's value. RPBE, without dispersion, has the opposite sign to r²SCAN+rVV10.", "zero_point_term_to_add_eV": {"r²SCAN+rVV10": 0.02}}, {"quantity": "reaction energy", "definition": "The energy of the path's end less that of the reactants apart. It's negative where the step releases energy. The product is the minimum in which this path ends, and may not be the lowest.", "eV": {"r²SCAN+rVV10": -2.44, "HSE06-D3(BJ)": -2.61, "rev-vdW-DF2": -2.27, "RPBE": -1.7, "ωB97M-V on a cluster": -2.51}, "agreement": "The slab's 3 methods with dispersion agree on the sign, and span 0.34 eV, or 14% of r²SCAN+rVV10's value. RPBE, without dispersion, has the same sign as r²SCAN+rVV10.", "zero_point_term_to_add_eV": {"r²SCAN+rVV10": 0.02}}, {"quantity": "reaction energy to the lowest product found", "definition": "The same equation's energy, to the lowest product of a separate search over sites and conformers, which a learned potential proposed and DFT relaxed. No path to that product was calculated. This case's series take this value. Its route or site, before it relaxed: SiH₂Cl goes to a surface Si atom and Cl to the other. In it Si11 is bonded to Si23, Si158, Si27 and Si12; Si12 is bonded to Cl159, Si24, Si28 and Si11; Si158 is bonded to H161, H162, Cl160 and Si11; Cl159 is bonded to Si12.", "eV": {"r²SCAN+rVV10": -2.58, "HSE06-D3(BJ)": -2.76, "rev-vdW-DF2": -2.4, "RPBE": -1.74}, "agreement": "The slab's 3 methods with dispersion agree on the sign, and span 0.36 eV, or 14% of r²SCAN+rVV10's value. RPBE, without dispersion, has the same sign as r²SCAN+rVV10."}], "rate_constants": {"about": "log₁₀ of rates in s⁻¹ over one saddle at one site, by harmonic transition-state theory. Each takes its method's energies, and r²SCAN+rVV10's quantum vibrations of the atoms that the zero-point terms cover, with those under 50 cm⁻¹ raised to that. The spread is that of the methods with dispersion. It isn't the whole error, since tunnelling, other paths, anharmonic motion and the other atoms' entropy are left out. None is given where a barrier is too low for the theory, or from a molecule that the method binds by under 3kT. They haven't been checked against measurements, and aren't rates of growth or etching.", "tables": [{"of": "From the gas over the saddle. It's for a free site and an ideal gas at 1 Torr, and holds while adsorbed molecules mostly desorb again. None is given where they would mostly fill the site.", "rates": [{"celsius": 400, "log10_per_second": {"r²SCAN+rVV10": 3.4, "HSE06-D3(BJ)": null, "rev-vdW-DF2": 3.2, "RPBE": -0.9, "ωB97M-V on a cluster": 4.0}}, {"celsius": 600, "log10_per_second": {"r²SCAN+rVV10": 2.9, "HSE06-D3(BJ)": 4.0, "rev-vdW-DF2": 2.8, "RPBE": -0.4, "ωB97M-V on a cluster": 3.4}, "spread_in_decades": 1.2}, {"celsius": 800, "log10_per_second": {"r²SCAN+rVV10": 2.7, "HSE06-D3(BJ)": 3.5, "rev-vdW-DF2": 2.6, "RPBE": 0.0, "ωB97M-V on a cluster": 3.1}, "spread_in_decades": 0.9}, {"celsius": 1000, "log10_per_second": {"r²SCAN+rVV10": 2.6, "HSE06-D3(BJ)": 3.3, "rev-vdW-DF2": 2.5, "RPBE": 0.3, "ωB97M-V on a cluster": 2.9}, "spread_in_decades": 0.8}]}, {"of": "From the adsorbed complex over the saddle. The molecule can desorb instead, so this doesn't rank gases by how readily they react.", "rates": [{"celsius": 400, "log10_per_second": {"r²SCAN+rVV10": 10.9, "HSE06-D3(BJ)": 11.1, "rev-vdW-DF2": 11.0, "RPBE": null, "ωB97M-V on a cluster": 10.8}, "spread_in_decades": 0.3}, {"celsius": 600, "log10_per_second": {"r²SCAN+rVV10": 11.1, "HSE06-D3(BJ)": 11.3, "rev-vdW-DF2": 11.2, "RPBE": null, "ωB97M-V on a cluster": 11.0}, "spread_in_decades": 0.3}, {"celsius": 800, "log10_per_second": {"r²SCAN+rVV10": 11.3, "HSE06-D3(BJ)": 11.4, "rev-vdW-DF2": 11.3, "RPBE": null, "ωB97M-V on a cluster": 11.2}, "spread_in_decades": 0.2}, {"celsius": 1000, "log10_per_second": {"r²SCAN+rVV10": 11.3, "HSE06-D3(BJ)": 11.4, "rev-vdW-DF2": 11.4, "RPBE": null, "ωB97M-V on a cluster": 11.3}, "spread_in_decades": 0.1}]}, {"of": "Backwards from the path's end over the saddle.", "rates": [{"celsius": 400, "log10_per_second": {"r²SCAN+rVV10": -3.0, "HSE06-D3(BJ)": -3.0, "rev-vdW-DF2": -1.9, "RPBE": -1.8, "ωB97M-V on a cluster": -2.9}, "spread_in_decades": 1.1}, {"celsius": 600, "log10_per_second": {"r²SCAN+rVV10": 0.5, "HSE06-D3(BJ)": 0.5, "rev-vdW-DF2": 1.4, "RPBE": 1.5, "ωB97M-V on a cluster": 0.6}, "spread_in_decades": 0.9}, {"celsius": 800, "log10_per_second": {"r²SCAN+rVV10": 2.7, "HSE06-D3(BJ)": 2.7, "rev-vdW-DF2": 3.4, "RPBE": 3.5, "ωB97M-V on a cluster": 2.8}, "spread_in_decades": 0.7}, {"celsius": 1000, "log10_per_second": {"r²SCAN+rVV10": 4.3, "HSE06-D3(BJ)": 4.3, "rev-vdW-DF2": 4.8, "RPBE": 4.9, "ωB97M-V on a cluster": 4.3}, "spread_in_decades": 0.5}]}]}, "notes": ["In the potential, 1 of the 7 paths that were found reached the product with no saddle.", "HSE06-D3(BJ)'s values, and those on a cluster that build on them, are less sure, since the program warned of the surface before the step and the adsorbed complex (dispersion reference change)."], "states": {"about": "All of these are r²SCAN+rVV10's, unless a key names another method. An atom's number is its place in the cell, and a bonded neighbour is any atom within about 1.3 times the sum of the covalent radii, which at a saddle can be a mere contact. Energies count from the surface before the step, with any arriving gas far away. An imaginary wavenumber is from DFT's curvature along a direction that the optimiser's model gave, so its size is a lower limit. Stiff vibrations are the harmonic ones above 1300 cm⁻¹, of the atoms around the reacting bonds alone. Bader's charges are left out where their basins were doubtful, and on a slab with covalent bonds between like atoms, where their signs can mislead. Löwdin's are on another scale, and are too positive by the electrons that their orbitals miss, as their mean shows. A slab's gap and edges are those of the whole thin slab at its k-points, surface states and underside included, so they aren't the material's own. Those points omit Γ, so they can overstate even the slab's gap, and serve only to compare states. Where a molecule has no bound empty level, its LUMO is a state of its box. The dipole is the whole cell's, and is positive where its positive end is on top.", "in_order": [{"state": "the surface before the step", "is": "a minimum", "bonded_neighbours_Å": {"Si11": "Si12 2.31, Si23 2.36, Si27 2.37", "Si12": "Si11 2.31, Si28 2.33, Si24 2.33"}, "loewdin_charges_e": {"Si11": -0.13, "Si12": 0.23, "mean of all atoms": 0.04}, "gap_eV": {"r²SCAN+rVV10": 1.12, "HSE06-D3(BJ)": 1.51}, "band_edges_from_the_vacuum_eV": {"r²SCAN+rVV10": {"highest_filled": -5.06, "lowest_empty": -3.94}, "HSE06-D3(BJ)": {"highest_filled": -5.24, "lowest_empty": -3.73}}, "dipole_e_Å": 0.22}, {"state": "the arriving gas", "is": "a molecule of SiH₂Cl₂", "lengths_Å": {"Si158–Cl159": 2.04}, "stiff_vibrations_per_cm": [2268, 2280], "bonded_neighbours_Å": {"Si158": "H161 1.47, H162 1.47, Cl159 2.04, Cl160 2.04", "Cl159": "Si158 2.04"}, "loewdin_charges_e": {"Si158": 0.97, "Cl159": -0.24, "mean of all atoms": 0.07}, "homo_lumo_gap_eV": {"r²SCAN+rVV10": 7.38, "HSE06-D3(BJ)": 8.03}}, {"state": "the adsorbed complex", "is": "a minimum off the path, the lowest that was found with the gas whole, which may lie at another site", "energy_eV": -0.5, "lengths_Å": {"Si158–Cl159": 2.03, "Cl160–Ga7": 2.73, "Si158–Ga7": 3.96}, "stiff_vibrations_per_cm": [2269, 2294], "bonded_neighbours_Å": {"Ga7": "Si23 2.37, Si19 2.37, Si8 2.44, Cl160 2.73", "Si158": "H161 1.47, H162 1.47, Cl159 2.03, Cl160 2.09", "Cl159": "Si158 2.03", "Cl160": "Si158 2.09, Ga7 2.73"}, "loewdin_charges_e": {"Ga7": 0.01, "Si158": 0.94, "Cl159": -0.2, "Cl160": -0.14, "mean of all atoms": 0.04}, "gap_eV": {"r²SCAN+rVV10": 1.13, "HSE06-D3(BJ)": 1.51}, "dipole_e_Å": 0.37, "other_bonds_since_the_reactants": "Ga7–Cl160 formed"}, {"state": "the path's start", "is": "a minimum", "energy_eV": -0.4, "lengths_Å": {"Si158–Si11": 3.52, "Cl159–Si12": 2.64, "Si158–Cl159": 2.1}}, {"state": "the saddle", "is": "a saddle", "energy_eV": -0.38, "lengths_Å": {"Si158–Si11": 3.08, "Cl159–Si12": 2.44, "Si158–Cl159": 2.15}, "angles_deg": {"Cl159–Si158–Si11": 83, "Si158–Cl159–Si12": 98}, "imaginary_wavenumber_per_cm": 41, "stiff_vibrations_per_cm": [2227, 2318], "bonded_neighbours_Å": {"Si11": "Si23 2.36, Si27 2.36, Si12 2.37", "Si12": "Si28 2.34, Si24 2.34, Si11 2.37, Cl159 2.44", "Si158": "H161 1.46, H162 1.47, Cl160 2.07, Cl159 2.15", "Cl159": "Si158 2.15, Si12 2.44"}, "loewdin_charges_e": {"Si11": -0.21, "Si12": 0.28, "Si158": 0.88, "Cl159": -0.09, "mean of all atoms": 0.04}, "gap_eV": {"r²SCAN+rVV10": 1.55, "HSE06-D3(BJ)": 1.96}, "dipole_e_Å": 0.28}, {"state": "the path's end", "is": "a minimum", "energy_eV": -2.44, "lengths_Å": {"Si158–Si11": 2.33, "Cl159–Si12": 2.09, "Si158–Cl159": 3.93}, "stiff_vibrations_per_cm": [2192, 2206], "bonded_neighbours_Å": {"Si11": "Si158 2.33, Si23 2.34, Si27 2.34, Si12 2.41", "Si12": "Cl159 2.09, Si28 2.35, Si24 2.35, Si11 2.41", "Si158": "H161 1.49, H162 1.49, Cl160 2.06, Si11 2.33", "Cl159": "Si12 2.09"}, "loewdin_charges_e": {"Si11": -0.02, "Si12": 0.38, "Si158": 0.64, "Cl159": -0.24, "mean of all atoms": 0.04}, "gap_eV": {"r²SCAN+rVV10": 1.76, "HSE06-D3(BJ)": 2.22}, "dipole_e_Å": 0.0}]}, "structures": {"about": "Positions in Å of the reacting groups and the atoms that hold them, with the vacuum along +z. The slab is periodic in its plane, so two bonded atoms may be printed a cell apart. The minima and saddles are r²SCAN+rVV10's.", "the path's start": "Si11 8.25 7.76 15.26; Si12 10.53 7.69 14.65; Si23 7.75 5.93 13.84; Si24 11.45 5.73 13.76; Si27 7.81 9.57 13.79; Si28 11.43 9.65 13.74; Si158 10.07 6.83 18.12; Cl159 11.65 7.70 17.03; Cl160 10.95 6.00 19.76; H161 9.17 7.91 18.55; H162 9.50 5.76 17.29", "the saddle": "Si11 8.27 7.76 15.21; Si12 10.58 7.69 14.69; Si23 7.74 5.92 13.83; Si24 11.46 5.72 13.76; Si27 7.80 9.59 13.79; Si28 11.43 9.65 13.74; Si158 9.50 6.86 17.88; Cl159 11.31 7.65 17.02; Cl160 10.31 6.01 19.59; H161 8.66 7.95 18.37; H162 9.04 5.71 17.09", "the path's end": "Si11 8.42 7.73 14.97; Si12 10.83 7.69 14.94; Si23 7.74 5.84 13.78; Si24 11.46 5.75 13.76; Si27 7.79 9.64 13.77; Si28 11.43 9.63 13.76; Si158 7.66 7.50 17.16; Cl159 11.58 7.68 16.89; Cl160 8.23 9.09 18.35; H161 6.18 7.42 17.20; H162 8.22 6.26 17.75"}, "run_times": ["relaxations with the learned potential PET-MAD and D3(BJ) (157 atoms): 35 s on 8 vCPUs (Intel Xeon).", "search for the step's paths with the learned potential PET-MAD and D3(BJ) (162 atoms): 3,098 s on 16 vCPUs (AMD EPYC).", "r²SCAN+rVV10 relaxation in our DFT code, with the learned potential PET-MAD choosing the steps, 8 runs (157 to 162 atoms): 53 to 123 s each on 16 vCPUs (AMD EPYC).", "r²SCAN+rVV10 single point in our DFT code, with a search for lower electronic states, 11 runs (157 to 162 atoms): 95 to 194 s each on 16 vCPUs (AMD EPYC).", "r²SCAN+rVV10 relaxation of a molecule in our DFT code, with the learned potential PET-MAD choosing the steps (5 atoms): 17 s on 8 vCPUs (AMD EPYC).", "r²SCAN+rVV10 single point of a molecule in our DFT code, with a search for lower electronic states (5 atoms): 21 s on 8 vCPUs (AMD EPYC).", "r²SCAN+rVV10 search for saddles and their ends in our DFT code, with the learned potential PET-MAD choosing the steps (162 atoms): 908 s on 16 vCPUs (AMD EPYC).", "search for the lowest product with the learned potential PET-MAD and D3(BJ) (162 atoms): 478 s on 16 vCPUs (AMD EPYC).", "rev-vdW-DF2 single point in our DFT code, with a search for lower electronic states, 2 runs (157 to 162 atoms): 63 to 116 s each on 16 vCPUs (AMD EPYC).", "RPBE single point in our DFT code, with a search for lower electronic states, 2 runs (157 to 162 atoms): 54 to 67 s each on 16 vCPUs (AMD EPYC).", "HSE06-D3(BJ) single point in our DFT code, with a search for lower electronic states (162 atoms): 32 s on one H100.", "ωB97M-V single point in our DFT code, with a search for lower electronic states (162 atoms): 80 s on one H100.", "rev-vdW-DF2 single point of a molecule in our DFT code, with a search for lower electronic states (5 atoms): 11 s on 8 vCPUs (AMD EPYC).", "RPBE single point of a molecule in our DFT code, with a search for lower electronic states (5 atoms): 7 s on 8 vCPUs (AMD EPYC).", "HSE06-D3(BJ) single point of a molecule in our DFT code, with a search for lower electronic states (5 atoms): 16 s on 8 vCPUs (AMD EPYC).", "HSE06-D3(BJ) single point in our DFT code, with a search for lower electronic states (157 atoms): 23 s on one H200.", "rev-vdW-DF2 single points on 3 structures in our DFT code, with a search for lower electronic states (162 atoms): 282 s on 16 vCPUs (AMD EPYC).", "RPBE single points on 3 structures in our DFT code, with a search for lower electronic states (162 atoms): 155 s on 16 vCPUs (AMD EPYC).", "HSE06-D3(BJ) single points on 3 structures in our DFT code, with a search for lower electronic states (162 atoms): 79 s on one H200.", "r²SCAN+rVV10 force constants by finite differences in our DFT code, 4 runs (157 to 162 atoms): 547 to 846 s each on 16 vCPUs (AMD EPYC).", "r²SCAN+rVV10 force constants by finite differences in our DFT code (5 atoms): 58 s on 8 vCPUs (AMD EPYC).", "single points of a molecule or a capped cluster in HSE06-D3(BJ), ωB97M-V, r²SCAN+rVV10, in a triple-zeta basis, in our DFT code, 5 runs (5 to 32 atoms): 3 to 38 s each on 8 vCPUs (AMD EPYC)."]}